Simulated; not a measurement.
{"formula": "Sc3OsAl3Si2", "space_group": "P-62m", "property": "orbital make-up of the electronic states", "method": {"name": "r²SCAN, with Löwdin's projections of the states", "program": "our DFT code", "known_error": "In our tests on 61 crystals, our DFT code and VASP agreed within 0.05 eV on a centre and 1 point on a share nine times in ten, but another choice of orbitals often changes a share by 10 to 60% of itself, and typically moves a centre by 0.1 eV, or by 0.3 for an early metal's d and 0.7 for a metal's p."}, "notes": ["Our DFT code projects the states on free atoms' orbitals, made orthogonal by Löwdin's method, and our own script averages over energy, so counts and shares are approximate.", "A shell's centre is the mean energy of the middle 80% of its filled states, over all its element's atoms, and its marks are the means around their 10% and 90% points. Its count includes its share of the bonds, so a formally empty shell has one too.", "Energies are from the Fermi level, and states are counted down to −12 eV, or −17 for Sc 3d, Al 3p and Si 3p. A shell may have gaps between its marks, so its centre is a mean and needn't be a level. Weight in a distant band can pull a mark far out, and the centre too.", "Densities of states are of both spins, and are converged to about 5%, except beside narrow peaks and in dips. Those at the Fermi level are averaged over about 0.1 eV, so beside a steep edge they take in its tail.", "The rest of the states lies in shells that aren't named, such as most elements' outer s, or in no orbital, as between the atoms. Most metals' empty p shells aren't projected on, so their neighbours' counts and shares take in part of that weight.", "The d shell of Sc is wide enough to take in part of the neighbours' states, so its weight in the filled states and at the Fermi level can be too high.", "These states are calculated without spin–orbit coupling, which would split Os 5d."], "structure": {"cell": {"a": 6.59, "c": 4.101}, "sites": [["Sc", "3f", 0.4242, 0, 0], ["Os", "1a", 0, 0, 0], ["Al", "3g", 0.7638, 0, 0.5], ["Si", "2d", "1/3", "2/3", 0.5]], "relaxed_in": "r²SCAN", "starting_structure": "a calculated one from the Alexandria database"}, "values": {"filled_shells": {"Sc 3d": {"electrons_per_atom": 1.9, "centre_eV": -2.18, "lower_mark_eV": -5.8, "upper_mark_eV": -0.5}, "Os 5d": {"electrons_per_atom": 7.3, "centre_eV": -2.26, "lower_mark_eV": -4.2, "upper_mark_eV": -0.9}, "Al 3p": {"electrons_per_atom": 2.3, "centre_eV": -3.74, "lower_mark_eV": -8.4, "upper_mark_eV": -0.8}, "Si 3p": {"electrons_per_atom": 3.2, "centre_eV": -3.08, "lower_mark_eV": -6.0, "upper_mark_eV": -1.2}}, "states_at_the_fermi_level_per_eV_per_atom": 0.21, "mean_states_per_eV_per_atom_in_ranges_from_the_fermi_level": {"−1.5 to 0 eV": 0.49, "−0.3 to 0 eV": 0.23, "0 to 0.3 eV": 0.19, "0 to 1.5 eV": 0.48}, "shares_at_the_fermi_level_percent": {"Sc 3d": 52, "Al 3p": 15, "Os 5d": 11, "Si 3p": 10, "the rest": 12}, "states_at_the_fermi_level_per_eV_per_atom_of_its_element": {"Sc 3d": 0.34, "Os 5d": 0.21, "Al 3p": 0.095, "Si 3p": 0.095}}, "ground_state": {"method": "r²SCAN", "program": "our DFT code", "energy_above_hull_meV_per_atom": 0, "magnetic_order": "none"}, "notes_on_the_results": {"notes": ["Within 1.5 eV of the Fermi level the density of states, per eV and atom and averaged over about 0.1 eV, is highest (0.95) at +1.45 eV. Within 1.5 eV of the Fermi level it is lowest (0.19) at +0.20 eV."]}, "run_times": {"this_property": ["Our DFT code, r²SCAN single point with density of states (9 atoms, 324 k-points, 2,304-point k-mesh for the density of states): 12 s on 16 vCPUs (AMD EPYC)."]}}